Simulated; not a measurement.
{"formula": "Fe2AsP3", "space_group": "Pm", "property": "large polarons", "method": {"name": "r²SCAN, by Fröhlich's model and Feynman's solution of it, from the band masses, the Born charges and the vibrations at Γ", "program": "dft", "known_error": "In our tests on six simple semiconductors and halides, the electrons' coupling lay within 20% of the value that follows from measurements in five (listed by Devreese, arXiv:cond-mat/0004497) and was half of it in CuCl (whose measured phonon we took from memory), and holes, edges of d or f bands and compounds of Pb, Bi or Po weren't tested."}, "notes": ["Spin–orbit coupling is left out. Where an edge is made of the levels of As, other than s levels, it can change that carrier's mass severalfold, and the other values change with the mass.", "Masses are in electron masses, at the polar phonons' energy from each band edge, and α is the Fröhlich coupling. The model leaves out short-range forces, which can trap a carrier whatever its α.", "Here k is in the reciprocal vectors of the cell that is given.", "The remaining notes are on the crystal's structure and ground state.", "r²SCAN puts the magnetic metals Cr, Fe and Co too low in energy beside many of their compounds, so one that has been made can seem unstable, most of all where that element is among its competing phases."], "caution": "Some of these results are doubtful; see the notes after them.", "values": {"electron_frohlich_coupling": 0.36, "electron_polaron_binding_meV": 19, "electron_polaron_mass_m_e": 1.3, "hole_frohlich_coupling": null, "hole_polaron_binding_meV": null, "hole_polaron_mass_m_e": null, "mean_longitudinal_polar_phonon_meV": 52}, "structure": {"cell": {"a": 5.01, "b": 2.759, "c": 5.72, "beta": 90.67}, "sites": [["Fe", "1a", 0, 0, 0], ["Fe", "1b", 0.4839, 0.5, 0.5139], ["As", "1a", 0.8254, 0, 0.3768], ["P", "1a", 0.1757, 0, 0.6466], ["P", "1b", 0.3236, 0.5, 0.1382], ["P", "1b", 0.6671, 0.5, 0.8777]], "relaxed_in": "r²SCAN", "starting_structure": "a calculated one from the Open Quantum Materials Database"}, "ground_state": {"method": "r²SCAN", "program": "dft", "energy_above_hull_meV_per_atom": 29, "magnetic_order": "none"}, "notes_on_the_results": {"notes": ["ε∞ is 19.35 and ε₀ is 31.9, and 1/ε∞ − 1/ε₀, as a mean over directions, is 0.0202. The longitudinal polar modes that screen most lie between 42 and 61 meV.", "Electrons, at a point near k = (0, 0.26, 0): the conductivity mass is 1.2, and α uses ⟨√m⟩² = 1.2. Summed over the polar modes, α is 0.36, and with a mean phonon of 51 meV the length √(ħ/2mω) is 7.7 Å. The polaron is bound by 18.6 meV, and its mass is 1.3. With the band's anisotropy, the coupling is taken to add to the polaron's mass as α = 0.40 would in a round band. By direction and band, the masses run from about 0.83 to 2.6 or more, so one mass stands for them only roughly.", "Holes, at a point near k = (0, 0.21, 0.5): the conductivity mass is 1.6, and α uses ⟨√m⟩² = 1.6. Summed over the polar modes, α is 0.43, and with a mean phonon of 51 meV the length √(ħ/2mω) is 6.7 Å. The polaron is bound by 22.1 meV, and its mass is 1.7. None of these numbers for the holes counts as a value, since in r²SCAN another valley at the zone-boundary point k = (0.5, 0.5, −0.5), or a flat stretch of the band, lies within 0.05 eV of their edge, and the model leaves that out.", "With so narrow a calculated gap, ε∞ and a light band's mass can be far off, and the polarons' values with them.", "The remaining notes are on the crystal's structure and ground state.", "At its size, the gap in r²SCAN is typically 20 to 40% too narrow, by our tests, and can be under half the real one."]}, "run_times": {"this_property": ["r²SCAN DFPT Γ-point phonons, permittivity and Born charges with their ground state (6 atoms, 270 k-points, further k-points of its own for the field's response): 33 s on 16 vCPUs (AMD EPYC).", "r²SCAN single point with band energies, 7 runs (6 atoms, 270 k-points): from 9 s (bands at 1 k-point) to 23 s (bands at 393 k-points) on 4 vCPUs (AMD EPYC), summing to 92 s.", "Together these used 15 vCPU-minutes."]}}